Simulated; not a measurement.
{"formula": "YBiPuO2", "space_group": "I4mm", "property": "orbital make-up of the electronic states", "method": {"name": "r²SCAN, with Löwdin's projections of the states", "program": "our DFT code", "known_error": "In our tests on 61 crystals, our DFT code and VASP agreed within 0.05 eV on a centre and 1 point on a share nine times in ten, but another choice of orbitals often changes a share by 10 to 60% of itself, and typically moves a centre by 0.1 eV, or by 0.3 for an early metal's d and 0.7 for a metal's p."}, "notes": ["Our DFT code projects the states on free atoms' orbitals, made orthogonal by Löwdin's method, and our own script averages over energy, so counts and shares are approximate.", "A shell's centre is the mean energy of the middle 80% of its filled states, over all its element's atoms, and its marks are the means around their 10% and 90% points. Its count includes its share of the bonds, so a formally empty shell has one too.", "What a shell has below the lowest energy that is counted, as in the 2s bands of N, O and F, is left out, so its count can be short.", "Energies are from the Fermi level, and states are counted down to −12 eV, or −17 for Bi 6s. A shell may have gaps between its marks, so its centre is a mean and needn't be a level. Weight in a distant band can pull a mark far out, and the centre too.", "In reality the 5f states of Pu are much changed by spin–orbit coupling and by correlation, which are left out, so their figures are only a rough guide.", "Densities of states are of both spins, and are converged to about 5%, except beside narrow peaks and in dips. Those at the Fermi level are averaged over about 0.1 eV, so beside a steep edge they take in its tail.", "The rest of the states lies in shells that aren't named, such as most elements' outer s, or in no orbital, as between the atoms. Most metals' empty p shells aren't projected on, so their neighbours' counts and shares take in part of that weight.", "The d shells of Y and Pu are wide enough to take in part of the neighbours' states, so their weight in the filled states and at the Fermi level can be too high.", "These states are calculated without spin–orbit coupling, which would split Bi 6p.", "The remaining notes are on the crystal's structure and ground state.", "A partly filled 5f shell has several states in r²SCAN, and a calculation can end in one that is up to 0.1 eV per atom above the lowest, with another gap and another ranking of the magnetic orders. In our tests, r²SCAN's volumes for metals with moments on plutonium ran from 6% too small to 10% too large.", "The ground state's moments on plutonium are the spins alone, without the orbital moments that spin–orbit coupling brings. The real moments on plutonium, and their order, may be quite different, and in many such metals they vanish.", "DFT can miss strong correlation in the 5f bands of plutonium, so the real states at the Fermi level may be quite different.", "Without a U, r²SCAN can turn an insulating oxide or halide with moments into a metal.", "r²SCAN can give a metal moments that are too large, or that the real one lacks, and can choose the wrong order."], "caution": "The crystal's structure or ground state is in some doubt; see the notes after the results.", "structure": {"cell": {"a": 3.907, "c": 13.418}, "sites": [["Y", "2a", 0, 0, 0], ["Bi", "2a", 0, 0, 0.336], ["Pu", "2a", 0, 0, 0.6731], ["O", "4b", 0, 0.5, 0.0823]], "relaxed_in": "r²SCAN", "starting_structure": "a calculated one from the Alexandria database"}, "values": {"filled_shells": {"Y 4d": {"electrons_per_atom": 1.4, "centre_eV": -4.48, "lower_mark_eV": -7.0, "upper_mark_eV": -1.3}, "Bi 6s": {"electrons_per_atom": 1.7, "centre_eV": -10.68, "lower_mark_eV": -11.2, "upper_mark_eV": -8.7}, "Bi 6p": {"electrons_per_atom": 3.6, "centre_eV": -2.05, "lower_mark_eV": -3.5, "upper_mark_eV": -0.7}, "Pu 6d": {"electrons_per_atom": 1.6, "centre_eV": -4.58, "lower_mark_eV": -8.8, "upper_mark_eV": -1.2}, "Pu 5f": {"electrons_per_atom": 5.2, "centre_eV": -1.18, "lower_mark_eV": -3.2, "upper_mark_eV": -0.2}, "O 2p": {"electrons_per_atom": 4.8, "centre_eV": -5.07, "lower_mark_eV": -6.0, "upper_mark_eV": -3.7}}, "states_at_the_fermi_level_per_eV_per_atom": 0.53, "mean_states_per_eV_per_atom_in_ranges_from_the_fermi_level": {"−1.5 to 0 eV": 0.72, "−0.3 to 0 eV": 0.65, "0 to 0.3 eV": 0.44, "0 to 1.5 eV": 0.41}, "shares_at_the_fermi_level_percent": {"Pu 5f": 65, "Bi 6p": 21, "Pu 6d": 4, "Y 4d": 4, "O 2p": 3, "Bi 6s": 1, "the rest": 2}, "states_at_the_fermi_level_per_eV_per_atom_of_its_element": {"Y 4d": 0.097, "Bi 6s": 0.017, "Bi 6p": 0.54, "Pu 6d": 0.12, "Pu 5f": 1.72, "O 2p": 0.041}}, "ground_state": {"method": "r²SCAN", "program": "our DFT code", "energy_above_hull_meV_per_atom": 2, "magnetic_order": "ferromagnetic", "kind_of_order_is_decided_in_this_method": false}, "notes_on_the_results": {"notes": ["Within 1.5 eV of the Fermi level the density of states, per eV and atom and averaged over about 0.1 eV, is highest (1.24) at −1.40 eV. It stays above half of that from −2.03 to −1.02 eV, which reaches beyond those 1.5 eV. Within 1.5 eV of the Fermi level it is lowest (0.087) at +1.45 eV.", "The remaining notes are on the crystal's structure and ground state.", "The magnetic order is undecided, since an order that lay near or below parallel spins in rougher runs has no final run on this structure.", "A distortion to a lower symmetry strains the crystal by up to 0.4% and shifts atoms by up to 0.04 Å, which is averaged out in the structure that is given.", "Spin–orbit coupling takes the ground state's density of states at the Fermi level from 0.53 to 0.40 per eV per atom."]}, "run_times": {"this_property": ["Our DFT code, r²SCAN single point with density of states (10 atoms, 500 k-points, 2,916-point k-mesh for the density of states, spin-polarised): 8.6 min on 16 vCPUs (Intel Xeon)."]}}